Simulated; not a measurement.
{"property": "core-level binding energies and their shifts (XPS)", "surface": "Mo(110), with half a layer of O in threefold hollows (2×1)", "species": "What this step leaves on the surface.", "step": "Dissociative adsorption, on Mo(110), with half a layer of O in threefold hollows (2×1): SiMe₃(NMe₂) dissociates at its bond to NMe₂", "equation": "SiMe₃(NMe₂) → SiMe₃* + NMe₂*", "notation": "A star marks what is bound to the surface. Me is methyl and NMe₂ is dimethylamido.", "molecules": ["SiMe₃(NMe₂), (dimethylamino)trimethylsilane (DMATMS)"], "structure_from": "r²SCAN+rVV10 in our DFT code relaxed it, after a search with a learned potential. In that functional the step's energy is -2.10 eV, where a negative one is downhill. That doesn't show that the step occurs, and the product may have lower forms.", "series": ["Core levels after a step on several surfaces: SiMe₃(NMe₂) dissociates at its bond to NMe₂, changing the surface"], "slab": "The slab was cut from the bulk crystal, with 4 atomic layers. The lowest 2 are held at the bulk's places. Here its cell has 64 Mo, 8 O, Si, 5 C, 15 H and N in all, on 1.12 nm², which makes 0.89 of the added species per nm². The pattern of O is borrowed from W(110).", "definition": "A binding energy is the energy that takes one electron out of that atom's core shell, with the other electrons relaxed and the nuclei held, as in the main line of an X-ray photoelectron spectrum (XPS). It counts from the Fermi level. For a shift from a gas, the clean face's work function is added. A shift is this line less the other, so that a positive one is a higher binding energy. Its initial-state part is the change in the depth of the shell's Kohn–Sham level without a hole, and its final-state part is the rest, which is negative where the hole is better screened. Satellites, multiplets and vibrations are left out.", "method": "Plane-wave PAW DFT in VASP 6.6.1, in r²SCAN, RPBE and PBEsol, all on that one structure, with a cutoff of 450 eV, real-space projectors, Gaussian smearing of 0.15 eV, a Γ-centred 3×3 mesh, and the Coulomb kernel cut off across the vacuum. The PAW files are Mo_sv, O, Si_GW, C, H and N_GW. Each energy is the difference of two self-consistent total energies, with and without the hole (ΔSCF). The hole is spherical and has no spin, and the rest of the core is frozen. The runs have no spin. The electron goes to the Fermi level. Our own classical correction, for a charge and its mirror image with the calculated dipole, takes out the repulsion of the hole's periodic images. Charges are Bader's, from critic2, and count the hole's own. They're only a rough guide to a shift, since a hole makes its atom's basin swell, and the border between two atoms of one element moves easily. So a species' gain of Bader electrons overstates what the hole draws from the slab, most of all where its atom is bonded to the surface. A bond here is a distance within about 0.4 Å of the sum of two covalent radii. For H that is 0.3 Å, so a line's fragment may be named without an H that bridges to the surface.", "scale": "The calculation gives only differences, so each functional is made to match one measured line of each element, which no shift depends on: Si 2p3/2 at 107.1 eV in SiH4 gas (our estimate from the 107.3 eV that Ozaki et al., 2016 give for Si 2p, which we take for the doublet's centre); N 1s at 405.52 eV in NH3 gas (as given by Jana and Herbert, 2023); C 1s at 290.84 eV in CH4 gas (as given by Wang and Chong, 2025); Mo 3d5/2 at 227.9 eV from the Fermi level in molybdenum (as given by the X-Ray Data Booklet); O 1s at 539.9 eV in H2O gas (as given by Ozaki et al., 2016).", "known_errors": "Our lab check was on faces of metals, clean and with atoms or small molecules. r²SCAN missed 19 measured shifts of the substrate's own top atoms by 0.07 eV on average, or 20% of their mean size (RPBE by 0.06 eV and PBEsol by 0.06 eV), and by 0.1 at most, and had the right sign in 15 of the 15 of 0.2 eV or more. It missed 34 binding energies by 0.20 eV on average, or 0.05% (RPBE by 0.26 eV and PBEsol by 0.27 eV), and by 0.7 at most. In a change of those from one species or surface to another it missed by 0.29 eV, or 23% of the changes' mean size. That met our own marks. It had no case like this one, with such a species on this sort of substrate, so these values' errors may be larger. On the molecules by which we chose the PAW files, r²SCAN's shifts differed on average from those of all-electron PySCF, whose whole core relaxes, by 0.18 eV for Si (7%; 6 molecules; 0.11 eV in the final-state part alone), 0.04 eV for N (1%; 8 molecules; 0.02 eV in the final-state part alone), 0.05 eV for C (1%; 10 molecules; 0.03 eV in the final-state part alone), 0.17 eV for Mo (3%; 4 molecules; 0.04 eV in the final-state part alone) and 0.03 eV for O (2%; 8 molecules; 0.05 eV in the final-state part alone). In tests on Al, Cu or Ru, a line moved by 0.02 eV on average and 0.07 at most with the holes twice as far apart, at the same coverage (6 holes, in PBEsol); by 0.01 eV on average and 0.02 at most with a finer k-mesh (6 holes, in PBEsol); by 0.04 eV on average and 0.14 at most with a cutoff of 600 eV and exact projectors (6 holes, in r²SCAN). At the top of a tall species the holes' distance moved one by 0.11 eV. No thicker slab of a metal was tested. No shift of a surface species from a free molecule was checked against measurements, and such a one also has the error of the face's vacuum level. The lines are for this coverage, and include the field of the species in the other cells. In three PBEsol tests outside metals, a quarter of the coverage moved a line by 0.14 to 0.37 eV, or 14 to 27% of the species' change to the vacuum level. A line also depends on its structure: bonds 0.02 Å shorter moved one molecule's Hf 4f by 0.22 eV.", "substrate": {"about": "Its own lines are of a hole in a supercell of 64 atoms of the bulk crystal, at the slab's calculated lattice. The scales' crystals have lattices of their own, so even a pure metal's line can differ a little from the one that sets its scale.", "binding_energy_eV": {"Mo 3d5/2": {"r²SCAN": 227.9, "RPBE": 227.9, "PBEsol": 227.9}}, "clean_face's_work_function_eV": {"r²SCAN": 5.09, "RPBE": 4.9, "PBEsol": 5.16}, "work_function_with_the_species_in_r²SCAN_eV": 3.95}, "lines": [{"line": "Si 2p3/2", "atom": "Si1", "which_is": "Si in C3H9Si, bonded to 3 C, and to O of the surface", "atoms_like_it_with_itself": 1, "bond_lengths_ang": {"C": [1.86, 1.86, 1.86], "surface O": [1.71]}, "height_over_the_clean_face's_outermost_heavy_atom_ang": 2.0, "binding_energy_eV": {"r²SCAN": 101.03, "RPBE": 101.04, "PBEsol": 100.97}, "shifts": [{"from": "free SiMe3(NMe2)'s Si bonded to N and 3 C", "eV": {"r²SCAN": 0.27, "RPBE": 0.15, "PBEsol": 0.27}, "initial-state_part_in_r²SCAN_eV": 1.93, "final-state_part_in_r²SCAN_eV": -1.66}], "in_r²SCAN": {"bader_charge_without_and_with_the_hole_e": [2.88, 2.2], "species'_gain_of_bader_electrons_with_the_hole": 0.47, "correction_for_the_hole's_images_already_included_eV": -0.1}}, {"line": "N 1s", "atom": "N2", "which_is": "N in C2H6N, bonded to 2 C, and to 2 Mo of the surface", "atoms_like_it_with_itself": 1, "bond_lengths_ang": {"C": [1.46, 1.47], "surface Mo": [2.16, 2.21]}, "height_over_the_clean_face's_outermost_heavy_atom_ang": 0.7, "binding_energy_eV": {"r²SCAN": 398.2, "RPBE": 398.28, "PBEsol": 398.45}, "shifts": [{"from": "free SiMe3(NMe2)'s N bonded to 2 C and Si", "eV": {"r²SCAN": -0.44, "RPBE": -0.51, "PBEsol": -0.29}, "initial-state_part_in_r²SCAN_eV": 2.55, "final-state_part_in_r²SCAN_eV": -2.99}], "in_r²SCAN": {"bader_charge_without_and_with_the_hole_e": [-1.19, -1.18], "species'_gain_of_bader_electrons_with_the_hole": 0.58, "correction_for_the_hole's_images_already_included_eV": -0.01}}, {"line": "C 1s", "atom": "C3", "which_is": "C in C2H6N, bonded to 3 H and N", "atoms_like_it_with_itself": 2, "bond_lengths_ang": {"H": [1.09, 1.09, 1.1], "N": [1.47]}, "height_over_the_clean_face's_outermost_heavy_atom_ang": 1.7, "binding_energy_eV": {"r²SCAN": 285.15, "RPBE": 285.16, "PBEsol": 285.12}, "shifts": [{"from": "free SiMe3(NMe2)'s C bonded to 3 H and N", "eV": {"r²SCAN": -0.91, "RPBE": -1.02, "PBEsol": -0.87}, "initial-state_part_in_r²SCAN_eV": 1.44, "final-state_part_in_r²SCAN_eV": -2.35}], "in_r²SCAN": {"bader_charge_without_and_with_the_hole_e": [0.35, -0.79], "species'_gain_of_bader_electrons_with_the_hole": 0.46, "range_of_the_like_atoms'_initial-state_shifts_from_this_one_eV": [0.0, 0.26], "correction_for_the_hole's_images_already_included_eV": -0.05}}, {"line": "C 1s", "atom": "C4", "which_is": "C in C3H9Si, bonded to 3 H and Si", "atoms_like_it_with_itself": 3, "bond_lengths_ang": {"H": [1.09, 1.09, 1.09], "Si": [1.86]}, "height_over_the_clean_face's_outermost_heavy_atom_ang": 2.7, "doubt": "With a hole in every cell the work function is under 2 eV, so the species probably draws too many electrons. In one such test, putting the holes twice as far apart cut those by 30%, and the line by 0.11 eV.", "binding_energy_eV": {"r²SCAN": 284.36, "RPBE": 284.45, "PBEsol": 284.37}, "shifts": [{"from": "free SiMe3(NMe2)'s C bonded to 3 H and Si", "eV": {"r²SCAN": -0.23, "RPBE": -0.3, "PBEsol": -0.22}, "initial-state_part_in_r²SCAN_eV": 1.31, "final-state_part_in_r²SCAN_eV": -1.54}], "in_r²SCAN": {"bader_charge_without_and_with_the_hole_e": [-0.77, -1.42], "species'_gain_of_bader_electrons_with_the_hole": 0.31, "correction_for_the_hole's_images_already_included_eV": -0.17}}, {"line": "Mo 3d5/2", "atom": "Mo5", "which_is": "surface Mo bonded to O and 10 Mo, and to N of the species", "atoms_like_it_with_itself": 1, "bond_lengths_ang": {"O": [2.06], "Mo": "2.59 to 3.23", "species N": [2.16]}, "height_over_the_clean_face's_outermost_heavy_atom_ang": -1.0, "binding_energy_eV": {"r²SCAN": 228.2, "RPBE": 228.15, "PBEsol": 228.14}, "shifts": [{"from": "the substrate's own line", "eV": {"r²SCAN": 0.3, "RPBE": 0.25, "PBEsol": 0.24}, "initial-state_part_in_r²SCAN_eV": 0.38, "final-state_part_in_r²SCAN_eV": -0.08}], "in_r²SCAN": {"bader_charge_without_and_with_the_hole_e": [0.64, 0.19], "correction_for_the_hole's_images_already_included_eV": 0.0}}, {"line": "O 1s", "atom": "O6", "which_is": "surface O bonded to 3 Mo, and to Si of the species", "atoms_like_it_with_itself": 1, "bond_lengths_ang": {"Mo": [2.12, 2.21, 2.31], "species Si": [1.71]}, "height_over_the_clean_face's_outermost_heavy_atom_ang": 0.3, "binding_energy_eV": {"r²SCAN": 531.36, "RPBE": 531.36, "PBEsol": 531.55}, "in_r²SCAN": {"bader_charge_without_and_with_the_hole_e": [-1.43, -0.92], "correction_for_the_hole's_images_already_included_eV": -0.01}}, {"line": "Mo 3d5/2", "atom": "Mo7", "which_is": "surface Mo bonded to 2 O and 10 Mo, and to N of the species", "atoms_like_it_with_itself": 1, "bond_lengths_ang": {"O": [2.05, 2.09], "Mo": "2.60 to 3.22", "species N": [2.21]}, "height_over_the_clean_face's_outermost_heavy_atom_ang": -1.0, "binding_energy_eV": {"r²SCAN": 228.3, "RPBE": 228.26, "PBEsol": 228.26}, "shifts": [{"from": "the substrate's own line", "eV": {"r²SCAN": 0.41, "RPBE": 0.37, "PBEsol": 0.36}, "initial-state_part_in_r²SCAN_eV": 0.48, "final-state_part_in_r²SCAN_eV": -0.07}], "in_r²SCAN": {"bader_charge_without_and_with_the_hole_e": [0.83, 0.36], "correction_for_the_hole's_images_already_included_eV": 0.0}}], "agreement_of_the_functionals": {"shifts_whose_sign_they_agree_on": 6, "shifts_whose_sign_they_disagree_on": 0, "their_mean_span": "0.11 eV, or 27% of the shifts' mean size"}, "clean_face's_top_atoms'_binding_energies_in_r²SCAN_eV": ["O bonded to 3 Mo, 0.0 Å deep: 530.12", "Mo bonded to 2 O and 10 Mo, 1.1 Å deep: 228.29", "Mo bonded to O and 10 Mo, 1.2 Å deep: 228.05", "Mo bonded to 14 Mo, 3.4 Å deep: 228.01"], "structure": {"about": "In Å, with z along the outward normal. The atoms with lines are numbered, and the rest of the species and the slab's nearest atoms follow.", "cell_ang": [[10.891, 0.0, 0.0], [-3.63, 10.268, 0.0], [0.0, 0.0, 22.0]], "atoms": ["Si1 0.00 0.00 0.00", "N2 -4.04 1.99 -1.25", "C3 -3.97 0.92 -0.25", "C4 -1.12 -1.31 0.69", "Mo5 -2.77 1.79 -2.99", "O6 -0.32 0.12 -1.67", "Mo7 -5.37 1.77 -3.01", "C 1.78 -0.47 0.29", "H 2.48 0.27 -0.12", "H 1.95 -0.49 1.37", "H 2.04 -1.45 -0.11", "C -0.26 1.67 0.77", "H -0.11 1.60 1.85", "H -1.25 2.10 0.58", "H 0.47 2.39 0.37", "H -0.79 -2.30 0.35", "H -2.16 -1.19 0.39", "H -1.09 -1.30 1.78", "C -4.13 3.23 -0.49", "H -3.79 -0.06 -0.70", "H -4.91 0.86 0.31", "H -3.15 1.12 0.45", "H -4.46 4.09 -1.11", "H -3.16 3.49 -0.05", "H -4.89 3.15 0.29", "O -6.84 2.72 -1.94", "O -1.30 2.74 -1.90", "O -5.96 0.05 -1.97", "Mo 0.96 -0.79 -3.10", "Mo 0.04 1.77 -3.10", "Mo -3.71 4.49 -3.18", "Mo -1.91 -0.64 -3.16", "Mo -4.50 -0.83 -3.11", "O -3.20 7.83 -1.98", "O 1.40 -4.97 -1.99", "Mo -6.32 4.33 -3.10", "Mo -4.50 3.07 -5.31", "Mo -3.62 0.54 -5.34", "Mo -6.34 0.51 -5.32", "Mo -1.78 3.09 -5.28", "Mo -8.23 1.88 -3.15", "O -5.01 -2.45 -1.97", "Mo -7.35 -0.67 -3.19", "Mo -0.85 4.31 -3.09", "Mo -7.22 3.07 -5.29", "Mo -0.88 0.54 -5.28", "Mo -4.60 6.98 -3.15", "Mo 1.88 -3.36 -3.11", "O -7.74 5.27 -1.97"]}, "run_times": ["the ground state of a slab in VASP, in PBEsol and then RPBE and then r²SCAN (94 atoms): 2,951 s on 16 vCPUs (Intel Xeon).", "a core hole of a slab in VASP, in PBEsol and then RPBE and then r²SCAN, 7 runs (94 atoms): 2,286 to 5,793 s each on 16 vCPUs (AMD EPYC, Intel Xeon)."]}